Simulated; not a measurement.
{"formula": "Zr3N4", "space_group": "I-43d", "property": "refractive index and optical absorption", "method": {"name": "r²SCAN by independent particles, moved to HSE06's gap, without excitons, local fields, phonons or spin–orbit coupling", "program": "dft", "known_error": "In our tests on 54 crystals with direct gaps over 1.2 eV, it missed the refractive index measured below the gap by 3% on average, while Abbe numbers were about a quarter too high, and absorption near the edge was often only half the measured."}, "notes": ["The onsets share the error of HSE06's gap. In our tests on 150 semiconductors to which it gave 1 to 4 eV, HSE06 missed the measured gap by 0.3 eV on average, and was up to about 1 eV too narrow in ionic ones.", "The remaining notes are on the crystal's structure and ground state.", "The measured crystal that matches it was made under high pressure, and may be only metastable at normal pressure.", "A real form can lie above another if it is made at high pressure or temperature. DFT can also misrank two forms, as r²SCAN puts rutile above anatase, and hcp Co above bcc."], "caution": "Some of these results are doubtful; see the notes after them.", "values": {"refractive_index_at_long_wavelengths": 3.18, "electronic_permittivity": 10.1, "refractive_index_at_589_nm": 3.45, "abbe_number": null, "onset_of_direct_absorption_at_1_per_μm_eV": 2.53, "onset_above_band_gap_eV": 0.97, "onset_of_direct_absorption_at_10_per_μm_eV": 3.22, "direct_absorption_at_589_nm_per_μm": 0.091, "efficiency_of_an_ideal_solar_cell_0.5_μm_thick_by_direct_absorption_percent": 8.4}, "measured": ["Measured on Zr3N4 (phase not stated): refractive index 3.2."], "structure": {"cell": {"a": 6.777}, "sites": [["Zr", "12a", 0.375, 0, 0.25], ["N", "16c", 0.0645, 0.0645, 0.0645]], "relaxed_in": "r²SCAN", "starting_structure": "a measured one from the Crystallography Open Database"}, "ground_state": {"method": "r²SCAN", "program": "dft", "energy_above_hull_meV_per_atom": 61, "magnetic_order": "none"}, "notes_on_the_results": {"notes": ["Every transition is moved up by 0.55 eV, which makes the least direct gap 1.56 eV, as in HSE06. That is also its band gap.", "The transition across r²SCAN's least direct gap, at Γ, is forbidden or nearly so: its Kane energy 2|p|²/m is under 0.01 eV. The first transition at that point whose mean Kane energy is 1 eV or more lies 1.32 eV higher.", "Direct absorption that is under 1 per μm, but can still matter in a thick piece, begins at the least direct gap of 1.56 eV.", "Up to 9 eV, the mean ε₂, smoothed, has peaks of 17 at 4.2 eV and 15 at 5.9 eV.", "Light of 589 nm lies above the direct gap, so the index there is the real part of a complex one, which we haven't tested and which can change fast with the wavelength. The index rises by 0.2572 from 656 to 486 nm, for an Abbe number of 9.5, which doesn't count, since the crystal absorbs at or near those wavelengths.", "Sunlight (AM1.5G) offers 26.8 mA/cm² above the band gap of 1.56 eV, of which a film 500 nm thick on a mirror, with no reflection at its front, absorbs 7.5. With only the radiative loss of a perfect absorber with that gap, a film's efficiency would be 8.4%.", "The remaining notes are on the crystal's structure and ground state.", "The crystal lies 61 meV per atom above another structure of this formula, one from the Materials Project in space group Pnma.", "At its size, the gap in r²SCAN is typically 20 to 40% too narrow, by our tests, and can be under half the real one."]}, "run_times": {"this_property": ["HSE06 single point with band energies (14 atoms, 5×5×5 k-mesh, bands at 1 k-point): 48 s on 16 vCPUs (AMD EPYC).", "r²SCAN single point with independent-particle optics, 2 runs (14 atoms, 5×5×5 k-mesh): 9 s (1 k-point for the optics, 48 empty bands) and 95 s (67 empty bands) on 4 vCPUs (Intel Xeon).", "Together these used 20 vCPU-minutes."]}}